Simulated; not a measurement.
{"formula": "Ag2Cr3TaS8", "space_group": "P1", "property": "magnetic ground state among collinear orders", "method": {"name": "r²SCAN", "program": "dft", "known_error": "On insulators without a U in our tests, it told rightly whether a magnet has a net moment or is an antiferromagnet in 124 of 135, missed measured ordered moments by 0.4 μB on average, and gave an order to 9 of 22 that really have none. Its competing phases and elements may have used any of our builds. Put on one zero, their energies agreed within 0.13 meV per atom in nine of ten, but about one magnetic run in fifty ended in another state."}, "notes": ["The moments are spins alone, and a site's is that within a sphere whose radius is about 0.4 of its atom's shortest bond.", "A label such as Cr1 counts that element's sites, in the structure's order.", "The values with spin–orbit coupling rest on a further run, with no atom moved and the spins started along c. All the others leave it out."], "caution": "Some of these results are doubtful; see the notes after them.", "values": {"magnetic_order": "antiferromagnetic", "kind_of_order_is_decided_in_this_method": true, "net_moment_μB_per_formula_unit": 0.0, "site_moments_μB": {"Cr1": [2.7, -2.7], "Cr2": [2.69, -2.69], "Cr3": [2.68, -2.68], "Cr4": [2.67, -2.67], "Cr5": [2.7, -2.7], "Cr6": [2.69, -2.69], "S1": [0.07, -0.07], "S3": [0.06, -0.06], "S5": [0.05, -0.05], "S6": [0.04, -0.04], "S7": [0.04, -0.04], "S8": [0.05, -0.05], "S9": [0.04, -0.04], "S11": [0.04, -0.04], "S13": [0.07, -0.07], "S15": [0.08, -0.08]}, "with_spin_orbit": {"sizes_of_spin_moments_μB": {"Cr": 2.69}}, "without_it_on_the_same_k_points": {"sizes_of_spin_moments_μB": {"Cr": 2.69}}, "list_of_orders": [{"order": "the ground state's order (spins opposed in all of the Cr5–Cr6 pairs at 3.43 Å, all of the Cr3–Cr4 pairs at 3.44 Å, none of the Cr4–Cr5 pairs at 7.04 Å and all of the Cr4–Cr6 pairs at 7.20 Å)", "energy_meV_per_magnetic_atom": -7.4}, {"order": "spins opposed in all of the Cr5–Cr6 pairs at 3.43 Å, all of the Cr3–Cr4 pairs at 3.44 Å, all of the Cr4–Cr5 pairs at 7.04 Å and all of the Cr4–Cr6 pairs at 7.20 Å", "energy_meV_per_magnetic_atom": -6.9}, {"order": "spins opposed in all of the Cr5–Cr6 pairs at 3.43 Å, all of the Cr3–Cr4 pairs at 3.44 Å, none of the Cr4–Cr5 pairs at 7.04 Å and none of the Cr4–Cr6 pairs at 7.20 Å", "energy_meV_per_magnetic_atom": -6.7}, {"order": "parallel spins", "energy_meV_per_magnetic_atom": 0}]}, "structure": {"cell": {"a": 6.041, "b": 6.917, "c": 14.213, "alpha": 81.85, "beta": 86.33, "gamma": 89.64}, "sites": [["Ag", "1a", 0, 0, 0], ["Ag", "1a", 0.0706, 0.5586, 0.9934], ["Ag", "1a", 0.261, 0.8798, 0.479], ["Ag", "1a", 0.7626, 0.6725, 0.4789], ["Cr", "1a", 0.3855, 0.6013, 0.7364], ["Cr", "1a", 0.4749, 0.7097, 0.2203], ["Cr", "1a", 0.8823, 0.861, 0.7361], ["Cr", "1a", 0.8913, 0.3488, 0.7357], ["Cr", "1a", 0.9662, -0.0295, 0.2211], ["Cr", "1a", 0.9756, 0.4557, 0.2231], ["Ta", "1a", 0.4293, 0.1238, 0.7385], ["Ta", "1a", 0.5033, 0.2367, 0.2201], ["S", "1a", 0.0361, 0.5784, 0.8257], ["S", "1a", 0.0472, 0.0767, 0.8298], ["S", "1a", 0.152, 0.7376, 0.1306], ["S", "1a", 0.1601, 0.2438, 0.1226], ["S", "1a", 0.233, 0.8788, 0.6454], ["S", "1a", 0.2328, 0.3808, 0.64], ["S", "1a", 0.2889, 0.4353, 0.3187], ["S", "1a", 0.2916, 0.9348, 0.3105], ["S", "1a", 0.5386, 0.8237, 0.8334], ["S", "1a", 0.5504, 0.331, 0.8404], ["S", "1a", 0.6501, -0.0109, 0.1232], ["S", "1a", 0.6646, 0.4994, 0.117], ["S", "1a", 0.734, 0.6318, 0.6464], ["S", "1a", 0.7434, 0.1374, 0.6313], ["S", "1a", 0.7926, 0.6893, 0.3114], ["S", "1a", 0.7933, 0.1841, 0.3251]], "relaxed_in": "r²SCAN", "starting_structure": "a calculated one from the Alexandria database"}, "ground_state": {"method": "r²SCAN", "program": "dft", "energy_above_hull_meV_per_atom": 8}, "notes_on_the_results": {"notes": ["By their coarse meshes of k-points, the list's energies can be several meV off.", "The crystal's relaxation moved far from the starting structure.", "The crystal lies 8 meV per atom above another structure of this formula, one from the Materials Project in space group Pmna.", "Spins are opposed in all of the Cr5–Cr6 pairs at 3.36 Å and in all of the Cr3–Cr4 pairs at 3.37 Å. The spins form (012) layers 1.3 to 2.6 Å apart, three up and three down.", "This is the lowest state found from 47 collinear starts. The list's distances and energies, per Cr, are from rougher runs with fewer k-points, on the structure relaxed from parallel spins. With the two compared states relaxed and with the full k-points, this state lies 10.7 meV per Cr below parallel spins. The list leaves out further states, from −6.2 up.", "Without a U, the gap in r²SCAN of a compound with moments on an open d shell can be several times too narrow."]}}